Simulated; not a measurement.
{"formula": "RbGdBeS3", "space_group": "Cmcm", "property": "magnetic ordering temperature, exchange couplings and magnons", "method": {"name": "r²SCAN+rVV10 fit to collinear orders' energies, with a classical Monte Carlo", "program": "The DFT code and UppASD 6.0.2", "known_error": "Our tests had too few crystals with such spins to give its error."}, "notes": ["The couplings are from the energies of collinear orders, with the relaxed crystal held. 12 runs were made, in cells of up to 24 atoms. The k-meshes have 20 to 48 points.", "The Curie–Weiss temperature is much rougher than an ordering temperature, and can have the wrong sign where couplings compete.", "A coupling's neighbours are the number of such pairs that an atom of its first site has, on average.", "With the same couplings, quantum spins S would have mean-field and Curie–Weiss temperatures (S + 1)/S times as large as these classical ones.", "The model leaves out the spins' dipolar energy, which matters where they order at a few kelvin.", "The remaining notes are on the crystal's structure and ground state.", "The gap in r²SCAN+rVV10 is typically 20 to 30% too narrow, by our tests.", "r²SCAN+rVV10 can choose the wrong magnetic order, or give one to a crystal that really has none."], "caution": "Some of these results are doubtful; see the notes after them.", "structure": {"cell": {"a": 3.909, "b": 14.403, "c": 10.495}, "sites": [["Rb", "4c", 0, 0.2626, 0.25], ["Gd", "4a", 0, 0, 0], ["Be", "4c", 0, 0.5436, 0.25], ["S", "4c", 0, 0.9512, 0.25], ["S", "8f", 0, 0.3809, 0.5812]], "relaxed_in": "r²SCAN+rVV10", "starting_structure": "a calculated one from the Open Quantum Materials Database"}, "values": {"neel_temperature_K": 4.1, "mean_field_temperature_K": 9.8, "curie_weiss_temperature_K": -9.5, "model_keeps_the_order": true, "magnon_bandwidth_meV": 0.73, "fastest_magnon_speed_km_per_s": 0.42, "mean_spins_with_what_they_induce_μB": {"Gd": 7.0}, "chief_couplings": [{"pair": "Gd–Gd", "distance_Å": 3.91, "neighbours": 2, "spins": "opposed", "J_meV": -0.57}, {"pair": "Gd–Gd", "distance_Å": 5.25, "neighbours": 2, "spins": "opposed", "J_meV": -0.68}, {"pair": "Gd–Gd", "distance_Å": 6.54, "neighbours": 4, "spins": "parallel", "J_meV": 0.01}]}, "ground_state": {"method": "r²SCAN+rVV10", "program": "dft", "energy_above_hull_meV_per_atom": 58, "magnetic_order": "antiferromagnetic"}, "notes_on_the_results": {"notes": ["They are fitted to E = −Σ J e·e over pairs of unit vectors, so a positive J favours parallel spins. There are 4 couplings, out to 7.5 Å, which take in those of longer bonds. Of the couplings, 1 is too small to tell from none, and taken as none. The model lacks a coupling between spins two steps apart along a row of neighbours, at 7.8 Å, which no order in a merely doubled cell can show. The fit misses the energies by 0.01 meV per spin, where those energies span 2.5 meV per spin.", "All of one atom's couplings add up to: Gd +2.53 meV. In such a sum each counts as positive where it favours this order. In the model, parallel spins lie 2.5 meV per spin above this order, with the structure held.", "In the model this order is stable against every small turn, so no spiral, canting or other order lies lower. But the coupling that the model lacks, two steps along a row, can turn such an order into a spiral, and usually lowers the ordering temperature. So a spiral isn't ruled out for the crystal.", "In one direction its order has next to no stiffness, since its layers or chains are hardly coupled or since couplings cancel, and a lone layer or chain of such spins never quite orders. So the Monte Carlo's figure is only an estimate: the temperature at which the order spreads across the finite sample that was simulated, or across one of its layers. Whether and where the real crystal orders would depend on its anisotropy and on quantum fluctuations, which are left out.", "The magnons are from linear spin-wave theory without anisotropy. The long waves' speed in the slowest direction couldn't be settled."]}, "run_times": {"this_property": ["r²SCAN+rVV10 single point, 10 runs (24 atoms, spin-polarised): from 11 s to 21 s (both of those: 20 k-points) on 16 vCPUs (Intel Xeon), summing to 2.6 min.", "r²SCAN+rVV10 single point, 2 runs (12 atoms, 48 k-points, spin-polarised): 33 to 36 s each on 4 vCPUs (Intel Xeon).", "UppASD, classical Heisenberg Monte Carlo temperature scan with the model's ground state and spin waves (4 spins and 16 couplings per cell, supercells of some thousands of spins): 36 s on 16 vCPUs (AMD EPYC).", "Together these used 56 vCPU-minutes."]}}